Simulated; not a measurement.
{"formula": "FePS3", "space_group": "P-1", "property": "the electronic and static permittivities, Born charges and optical vibrations at Γ", "method": {"name": "the dielectric response, starting from the crystal as relaxed in RPBE", "program": "our DFT code", "run_in": "RPBE", "as_run": ["Our DFT code calculated the response to a field and the vibrations at Γ by perturbation theory in RPBE, for the relaxed crystal, in its magnetic order."], "by_quantity": ["birefringence: RPBE, of the electrons alone, at long wavelengths; in size", "refractive index: RPBE, of the electrons alone, at long wavelengths"], "in_general": "Perturbation theory gives the electronic permittivity and, except in most magnets, the Born charges. Where it can't take the ground state's functional, another stands in. Harmonic vibrations give the ions' part. Against measurements, r²SCAN's electronic permittivity was typically 5% off (HSE06's 2%), at worst 31% high or 66% low, and the top frequency 3%. Across 120 crystals, r²SCAN's static permittivity was typically 4% off below 20, and 21% above. Our DFT code gives the electrons' response and force constants. A repeat uses VASP. Our own scripts take slopes where runs give only forces or Berry phases, impose symmetry and sum rules, find the modes, and apply Gonze and Lee's formulas.", "caveats": ["In our tests r²SCAN's ε∞ was 7% above measurement in GaAs, but 29% in Cu₂O, whose band edge has d states."]}, "notes": ["Our DFT code calculated the response to a field and the vibrations at Γ by perturbation theory in RPBE, for the relaxed crystal, in its magnetic order."], "caution": "Some of these results are doubtful; see the notes after them.", "values": {"electronic_permittivity": 6.87, "static_permittivity": 9.9, "refractive_index": 2.621, "birefringence": 1.433, "lowest_optical_vibration_at_Γ_in_cm⁻¹": 60, "highest_vibration_at_Γ_without_the_longitudinal_shift_in_cm⁻¹": 545, "highest_vibration_at_Γ_with_the_longitudinal_shift_in_cm⁻¹": 560}, "structure": {"cell": {"a": 6.009, "b": 6.024, "c": 8.606, "alpha": 72.9, "beta": 82.72, "gamma": 60.5}, "sites": [["Fe", "2i", 0.131, 0.1279, 0.5], ["P", "2i", 0.4866, 0.4583, 0.6342], ["S", "2i", 0.1536, 0.4383, 0.6854], ["S", "2i", 0.1826, 0.9014, 0.292], ["S", "2i", 0.4856, 0.7681, 0.6881]], "relaxed_in": "RPBE", "starting_structure": "a measured one from the Crystallography Open Database"}, "notes_on_the_results": {"notes": ["Electronic permittivity ε∞, with the ions held: principal values of 2.61, 8.70 and 9.30, with a mean of 6.87. Well below the gap and above the vibrations, the mean gives a refractive index of 2.621, and the birefringence is 1.433. Light that passes straight through the layers has indices of 2.950 and 3.049, which differ by 0.100. In RPBE, whose gaps are usually too narrow, the least direct gap is only 0.75 eV, so the index and the figures that follow from it may be too large. In our tests r²SCAN's ε∞ was 7% above measurement in GaAs, but 29% in Cu₂O, whose band edge has d states.", "Born charges in e, as means over directions: Fe +1.53 (principal values +0.50, +1.87 and +2.23), P +2.21 (principal values +0.27, +2.66 and +3.70), S1 −1.34 (principal values −2.20, −1.56 and −0.25), S2 −1.07 (principal values −2.28, −0.72 and −0.22), S3 −1.33 (principal values −2.09, −1.64 and −0.26).", "Static permittivity, with the ions free and the cell held: principal values of 2.69, 12.4 and 14.7, with a mean of 9.93. For a field straight across the layers it is 2.70. Of the 3.06 that the ions add to the mean, 1.62 comes from the vibration at 96 cm⁻¹ (kinetic energy 66% S and 33% Fe), 0.41 from that at 204 cm⁻¹ (66% S and 26% Fe) and 0.37 from that at 233 cm⁻¹ (79% S and 19% P). The polar vibrations' mean frequency, weighted by what each adds and taken over inverse squares, is 124 cm⁻¹.", "Optical vibrations at Γ, without the longitudinal shift, run from 60 to 545 cm⁻¹, and number 27. The lowest one's kinetic energy is 69% S and 23% Fe, and the highest one's 77% P and 23% S. With the field that a long polar wave brings, the highest frequency in any direction is 560 cm⁻¹, and that vibration's kinetic energy is 61% P and 39% S."], "on_the_method": {"caveats": ["In RPBE, whose gaps are usually too narrow, the least direct gap is only 0.75 eV, so the index and the figures that follow from it may be too large.", "Its layers, chains or molecules are all but unbound in this functional, so its volume probably depends on where the relaxation stopped."]}}, "run_times": {"this_calculation": ["Our DFT code, RPBE DFPT Γ-point phonons, permittivity and Born charges with their ground state (20 atoms, 72 k-points, 384-point k-mesh for the field's response in a reduced basis, spin-polarised): 19 min on 32 vCPUs (Intel Xeon)."]}}